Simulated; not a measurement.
{"formula": "SrZn6Si2", "space_group": "P4/mmm", "property": "plasma frequency and Fermi velocity", "method": {"name": "r²SCAN", "program": "The DFT code and BoltzTraP2 26.3.1", "known_error": "In our tests on 28 metals, its plasma frequencies missed the measured ones by 13% in the median and were mostly too high, most of all in the magnets Fe and FeSn, at 1.7 and 2.6 times the measured."}, "notes": ["BoltzTraP2 interpolated the bands from 135 irreducible k-points. The sums over the Fermi surface are at 300 K, without spin–orbit coupling. The plasma frequency is Drude's, unscreened. All electrons are taken to have one mean free path λ, which isn't calculated. Correlations that make electrons heavier are left out."], "structure": {"cell": {"a": 4.115, "c": 8.972}, "sites": [["Sr", "1a", 0, 0, 0], ["Zn", "1b", 0, 0, 0.5], ["Zn", "1d", 0.5, 0.5, 0.5], ["Zn", "4i", 0, 0.5, 0.3031], ["Si", "2h", 0.5, 0.5, 0.1422]], "relaxed_in": "r²SCAN", "starting_structure": "a calculated one from the Alexandria database"}, "values": {"plasma_frequency_eV": 5.38, "rms_fermi_velocity_1e5_m_per_s": 9.82, "resistivity_times_mean_free_path_1e-16_ohm_m2": 17.6, "lowest_plasma_frequency_eV": 5.08, "highest_plasma_frequency_eV": 5.95, "resistivity_times_mean_free_path_along_best_axis_1e-16_ohm_m2": 15.0, "resistivity_times_mean_free_path_along_worst_axis_1e-16_ohm_m2": 19.2}, "ground_state": {"method": "r²SCAN", "program": "dft", "energy_above_hull_meV_per_atom": 112, "magnetic_order": "none"}, "notes_on_the_results": {"notes": ["The plasma frequency is 5.08 eV in the ab plane and 5.95 along c, with a root mean square of 5.38. On their own k-mesh, these sums have 0.19 states per eV and atom at the Fermi level.", "The resistivity times λ is 19.2 × 10⁻¹⁶ Ω m² in the ab plane and 15.0 along c, with a harmonic mean of 17.6."]}, "run_times": {"this_property": ["r²SCAN single point with band energies, 2 runs (9 atoms, 294 k-points): 14 s (bands at 135 k-points) and 16 s (bands at 60 k-points) on 4 vCPUs (AMD EPYC).", "r²SCAN single point with band energies (9 atoms, 294 k-points, bands at 320 k-points): 11 s on 16 vCPUs (AMD EPYC).", "BoltzTraP2, band interpolation and Boltzmann transport, 2 runs (9 atoms, 5 bands): 14 s (60 irreducible k-points) and 14 s (135 irreducible k-points) on 4 vCPUs (AMD EPYC).", "Together these used 6.8 vCPU-minutes."]}}